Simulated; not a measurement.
{"formula": "ZrSi2O6", "space_group": "C2/c", "property": "point defect", "of": {"defect": "Co on Zr's site"}, "method": {"name": "r²SCAN supercell at one k-point, searched from several starting structures in PBEsol, relaxed in VASP, given its energies by single points in our DFT code, corrected for its size, and set against HSE06's band edges", "program": "VASP 6.6.1 for the supercells' structures, with our DFT code for their energies, our DFT code for the band edges and the permittivity, and pydefect 0.10.1 for the correction", "known_error": "Twenty-nine levels of Ti to Cu, nearly all in tetrahedral semiconductors, were 0.2 eV from measured ones on average, but both in gaps of over 3.5 eV were 0.8 too high; formation energies were 0.5 eV off for Schottky and Frenkel pairs, nearly all in halides, and a like calculation of neutral oxygen vacancies was 0.8 eV off. All those tests but the oxygen vacancies' had VASP's energies for the supercells, and not our DFT code's. The cells weren't relaxed again in our DFT code, which would usually change the energies only slightly. A capture's relaxation and emission peak are more sensitive to that."}, "notes": ["Charges from +3 to −3 were calculated, in a supercell of 72 atoms whose images lie 9.9 Å apart. There, at one mean-value k-point, away from Γ, VASP relaxed 36 defect structures with PBEsol, and then, with r²SCAN, the best at each charge that the defect held. A relaxation stops, often at its first step in the second functional, once it is predicted to gain under 4 meV more in the first or 8 meV in the second, and that gain is counted. One that runs out of steps may have up to 50 meV left. The size correction (after Kumagai and Oba) uses a static permittivity of 6.6 to 8.1 by axis.", "The remaining notes are on the crystal's structure and ground state.", "The gap in r²SCAN is typically 20 to 30% too narrow, by our tests."], "caution": "Some of these results are doubtful; see the notes after them.", "values": {"host_band_gap_eV": 6.79, "stable_charges": [1, 0, -1, -2], "further_charges_may_be_stable": true, "transition_levels": [{"charges": "+1/0", "above_valence_band_eV": 0.57, "below_conduction_band_eV": 6.22}, {"charges": "0/-1", "above_valence_band_eV": 2.17, "below_conduction_band_eV": 4.62}, {"charges": "-1/-2", "above_valence_band_eV": 4.0, "below_conduction_band_eV": 2.79}], "formation_energy_with_fermi_level_at_valence_band_top_eV": {"+1": 1.61, "0": 2.18, "-1": 4.34, "-2": 8.34, "-3": 15.15}, "formation_energy_with_fermi_level_in_mid_gap_eV": 0.95, "growth_for_these_energies": {"favours_the_defect": "most", "chemical_potentials_from_elements_at_0_K_eV": {"Co": -1.72, "Zr": -9.27}, "in_equilibrium_with": ["the phases into which the crystal would decompose, in its place", "O₂ gas at 1000 K and 1 bar", "solid SiO₂ from the Materials Project", "solid ZrSiO₄ from the Materials Project", "solid Co₃O₄ from the Materials Project"]}, "unpaired_electrons": {"+1": null, "0": 5, "-1": 4, "-2": 3}, "capture_of_a_carrier": {"charge_before": -2, "captures": "hole", "zero_phonon_line_eV": 4.0, "relaxation_energy_eV": 0.91, "mean_phonon_energy_meV": 92, "huang_rhys_factor": 9.9, "classical_barrier_to_nonradiative_capture_eV": 2.62, "emission_peak_if_radiative_eV": 3.09, "emission_width_at_300_K_eV": 0.7}}, "structure": {"cell": {"a": 9.901, "b": 9.202, "c": 5.373, "beta": 109.2}, "sites": [["Zr", "4e", 0, 0.1175, 0.25], ["Si", "8f", 0.2011, 0.4208, 0.2432], ["O", "8f", 0.1228, 0.0643, 0.6418], ["O", "8f", 0.1447, 0.2553, 0.2124], ["O", "8f", 0.1442, 0.4998, 0.9595]], "relaxed_in": "r²SCAN", "starting_structure": "a calculated one from the Alexandria database"}, "ground_state": {"method": "r²SCAN", "program": "our DFT code", "energy_above_hull_meV_per_atom": 58, "magnetic_order": "none"}, "notes_on_the_results": {"notes": ["Aligned by the mean electrostatic potential, HSE06's valence-band top lies 0.82 eV below r²SCAN's, and its conduction-band bottom 0.38 eV above r²SCAN's, whose gap is 5.58 eV with the supercell's settings. Unless it is said below, a deep level stays put while those edges move, so its depth changes by that edge's shift.", "The formation energies and levels are from single points in our DFT code with r²SCAN, at the same k-point, on the structures that VASP relaxed: the perfect cell's and the defect's at charges of +3, +1, 0, −1, −2 and −3. The elements' energies are our DFT code's too, as the chemical potentials are. The structures, the spins, the orbitals that decide which states count and the relaxation that follows a capture are VASP's. So are r²SCAN's own gap and band edges above, and the energy by which the perfect crystal traps a carrier, which therefore compares only roughly with the energies here. Any other structure's energy is VASP's, plus the two codes' difference at the nearest of those charges.", "At a charge of −1, with four unpaired electrons and 80% of the atoms' spin on one Co, it has 6 O at 1.87 to 2.31 Å, where Zr had 6 O at 1.97 to 2.25 Å. At a charge of −2, with three unpaired electrons and 92% of the atoms' spin on one Co, it has 6 O at 1.96 to 2.35 Å, where Zr had 6 O at 1.97 to 2.25 Å. At a charge of 0, with five unpaired electrons and 67% of the atoms' spin on one Co, it has 6 O at 1.82 to 2.26 Å, where Zr had 6 O at 1.97 to 2.25 Å. At a charge of +1, with two unpaired electrons and 48% of the atoms' spin on one Co, it has 6 O at 1.84 to 2.03 Å, where Zr had 6 O at 1.97 to 2.25 Å.", "These energies put the crystal 58 meV per atom above its competing phases of other formulas, so it is taken as level with them, which narrows the chemical potentials' range or fixes them.", "At a charge of −2 the defect can capture a hole from the valence-band top, which frees 4.00 eV. The atoms then move, by 1.4 amu^½ Å in mass-weighted distance, and give 0.91 eV to phonons, so the emission peaks at 3.09 eV. Of that relaxation, 0.37 eV is the correction for the cell's size, mostly for the ions' polarisation beyond it. The motion and its forces are only those within the cell. By the forces that set off that motion, the phonons' mean energy is 92 meV, and so the Huang–Rhys factor is 9.9. That makes the band 0.68 eV wide at half its height in the cold, and 0.70 eV at 300 K. The two states' parabolas cross 2.6 eV up, which is the classical barrier to capture without light. Any error in HSE06's gap passes into these energies. Stiff modes rule the phonons' mean energy, so the Huang–Rhys factor is a lower bound. This isn't the light of a transition within Co's own d or f shells, which wasn't calculated. The hole is taken from its band's edge, though by this method it first traps itself in this crystal, by 0.84 eV, which would lower the zero-phonon line by as much. In our tests in GaN, this method's emission peaks were 0.15 to 0.9 eV too low.", "Where Co has a partly filled d or f shell, its levels are less sure, since r²SCAN misplaces such a shell. The spin isn't settled, since with four unpaired electrons the charge of +1 lies only about 0.01 eV higher than with two. At a charge of +3 a state with four unpaired electrons lay lowest in PBEsol, but had some of its charge in a band. So the one that was kept, with no unpaired electrons, may be an excited state, and that charge more stable than it seems.", "With the Fermi level at the valence-band top, the formation energy is 2.62 eV at a charge of +3. By these runs that charge is never stable, and in a larger cell the defect may not keep it.", "O₂ is taken as no richer than at 1000 K and 1 bar, and all else is at 0 K. With the Fermi level less than 2.61 eV below the conduction-band bottom its energy is below zero, so it would form until it had pushed the Fermi level back. No growth is in equilibrium with so unstable a crystal. Its own atoms' chemical potentials are on average 0.06 eV higher than those that are used, and one element's may be many times that, which would shift the formation energies, but not the levels.", "The size correction reaches 2.3 eV, so the energy at a charge of −3 is less sure. The level (+1/0) lies inside r²SCAN's own valence band, and would leave the gap if it moved with that edge to HSE06's. By this method, the last hole at a charge of +1 is bound hardly more deeply, if at all, than one that traps itself in the perfect crystal, which gains 0.84 eV with its self-interaction avoided. So it may belong or pass to the host, and that charge may not be stable. Only the nearest neighbours are listed, so longer bonds may be left out. HSE06 often makes so wide a gap too narrow, by a few tenths of an eV or, in the widest, by over 2 eV, so levels may lie further from one edge or both than is given, and one just inside the true gap may be missed. The edges' error also passes into the formation energies of charged states, and of those with a shallow or localised carrier."]}, "run_times": {"this_property": ["Our DFT code, r²SCAN single point, 8 runs: from 8 s (18 atoms, 45 k-points) to 2.8 min (72 atoms, 1 k-point, spin-polarised, charged cell) on 4 vCPUs (Intel Xeon), summing to 11 min.", "Our DFT code, HSE06 single point with band energies (18 atoms, 24 k-points, bands at 3 k-points): 52 s on 16 vCPUs (Intel Xeon).", "Our DFT code, r²SCAN single point with band energies (18 atoms, 90 k-points, bands at 4 k-points): 53 s on 4 vCPUs (AMD EPYC 7R43).", "Our DFT code, r²SCAN DFPT Γ-point phonons, permittivity and Born charges with their ground state (18 atoms, 45 k-points, further k-points of its own for the field's response): 26 s on 16 vCPUs (AMD EPYC).", "pydefect, finite-size charge corrections, 43 runs: 2 to 4 s each on 4 vCPUs, summing to 1.7 min.", "Its runs, timed or not, include those on the perfect crystal, and any on an element, but not those behind its hull of competing phases."]}}